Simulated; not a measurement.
{"formula": "Hf3Ni2Si3", "space_group": "Cmcm", "property": "band gap", "method": {"name": "HSE06, without phonons or spin–orbit coupling", "program": "dft", "known_error": "In our tests HSE06 closed several narrow gaps, of up to 0.3 eV, and an optical one of 0.75 eV. A zero can also be false where the real crystal has a lower symmetry."}, "values": {"band_gap_eV": 0.0}, "structure": {"cell": {"a": 3.825, "b": 9.801, "c": 12.854}, "sites": [["Hf", "4c", 0, 0.1336, 0.25], ["Hf", "8f", 0, 0.4264, 0.1177], ["Ni", "8f", 0, 0.2814, 0.5881], ["Si", "4c", 0, 0.8385, 0.25], ["Si", "8f", 0, 0.1118, 0.0407]], "relaxed_in": "r²SCAN", "starting_structure": "a measured one from the Crystallography Open Database"}, "ground_state": {"method": "r²SCAN", "program": "dft", "energy_above_hull_meV_per_atom": 0, "band_gap_eV": 0.0, "band_gap_with_spin_orbit_eV": 0.0, "magnetic_order": "none"}, "run_times": {"this_property": ["HSE06 single point with band energies (16 atoms, 96 k-points, bands at 7 k-points): 6.7 min on 16 vCPUs (AMD EPYC)."]}}